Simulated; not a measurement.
{"film": "amorphous ZrSiO₄", "gas": "Ar", "method": "Plane-wave PAW DFT in VASP 6.6.1, at Γ, in fixed periodic cells with one neutral molecule or atom of the gas. The learned potential PET-MAD-S 1.6, with D3, proposed the sites and paths, and chose the optimiser's steps. Any structure here was then relaxed on r²SCAN+rVV10's own forces, with a cutoff of 400 eV and VASP's standard PAW datasets for most non-metals. Those settings also gave the vibrations, and leave multiple bonds such as N₂'s about 1% too long. Energies are single points at those structures, with more accurate datasets and a cutoff of 600 eV, in r²SCAN+rVV10, rev-vdW-DF2, PBE0-D3(BJ) and r²SCAN. The last lacks long-range dispersion, and any of them may prefer another site or path than the first's. Spin is assumed to be absent. Energies have no zero-point or thermal term, unless they say so.", "cells": "The film is modelled by 6 periodic cells, with no surface, which were chosen from 8 for a low energy, a wide gap and few dangling bonds. First the learned potential PET-MAD-S 1.6 quenched them from the melt at a median of about 70 K/ps, with springs to keep hot anions from pairing. r²SCAN, in an earlier build of our DFT code, then aged each by keeping whichever of over 100 local disturbances lowered it, and r²SCAN+rVV10 relaxed it to zero stress. This case tried 5 of them, with their atoms relaxed again in VASP.", "check_against_measurements": "This case has no verdict of its own. r²SCAN+rVV10's medians, with zero-point energy, were compared with measurements by marks that were set beforehand. For He, Ne, H₂, O₂, Ar and N₂ in plain, melt-quenched amorphous SiO₂ they're 0.07 eV from silica glass's heats of solution on average, and five bind too strongly. That passes the mark of 0.1 eV, but is 64% of their mean size, so it shows little more than that they're small. SiO₂ of ordinary density that was built by bond switching does the same.", "known_errors": "These are in r²SCAN+rVV10, with percentages of the values' mean size. A case's cells scatter by 0.12 eV (33%) on average, as a standard deviation, so a median of five is itself rough. In cells of 22 films, nearly all of light elements, eight k-points, relaxing at the final settings, or single points in a second code (our DFT code) each moved the value by at most 0.006 eV (under 2%) on average, as did eight copies of the cell with one molecule, in the learned potential. A harder search from another seed found a site more than 0.05 eV lower in 1 of 30 cells, by 0.38 eV (57% of that one).", "film_alone": {"atoms_in_a_cell": {"O": 72, "Si": 18, "Zr": 18}, "density_g_per_cm3": 3.84, "median_gap_at_Γ_eV": {"r²SCAN+rVV10": 4.34, "rev-vdW-DF2": 3.85, "PBE0-D3(BJ)": 6.26, "r²SCAN": 4.35}}, "definitions": "A cell's energy of solution is that of moving one molecule or atom from the vacuum to the lowest site found in that cell, and is negative where it binds. The gas has to stay whole, with no new covalent bond, though it may bind to a metal's ion, and H₂O, NH₃, HF and H₂ to any cation. The potential relaxed it from dozens of starts in each cell, and r²SCAN+rVV10 from the lowest few of those. A real film also has rare sites that cells so small lack, which could hold the first of a gas more tightly. The gas's vibrations are harmonic, with the film held. One whose force constant is negative or under 0.05 eV/Å² is listed as soft, and is raised to that wherever it's used. The film's strain energy is that of its atoms as they stand, with the gas taken away, minus the relaxed film's. Two of the film's atoms count as bonded up to 0.33 Å beyond their covalent radii's sum, but not a metal to a metal, Si or Ge, nor two cations that only share an edge. A bond is listed as broken or made only if their distance also changes by more than 0.5 Å.", "cells_with_a_value": 5, "median_energy_of_solution_eV": {"r²SCAN+rVV10": 0.25, "rev-vdW-DF2": 0.4, "PBE0-D3(BJ)": 0.32, "r²SCAN": 0.55}, "methods_with_dispersion_agree": {"on_the_sign": true, "spread_eV": 0.15, "as_a_percent_of_r²SCAN+rVV10's": 60}, "r²SCAN+rVV10's_median_with_the_gas's_zero-point_energy_eV": 0.28, "by_cell": {"cell 1": {"energy_above_the_free_gas_eV": {"r²SCAN+rVV10": 0.25, "rev-vdW-DF2": 0.4, "PBE0-D3(BJ)": 0.32, "r²SCAN": 0.55}, "r²SCAN+rVV10": {"zero-point_energy_above_the_free_gas's_eV": 0.03, "gas's_wavenumbers_per_cm": [90, 120, 200], "nearest_contacts_Å": "Ar···O 2.74, Ar···Si 2.95, Ar···O 2.97, Ar···O 2.97, Ar···O 2.99, Ar···O 3.00", "gas's_Bader_charge": -0.01, "from_its_centre_to_the_untouched_film's_nearest_atom_Å": 2.42, "film's_largest_move_Å": "O 0.34", "film's_strain_energy_eV": 0.16, "film's_bonds_changed": "none", "film's_atoms_within_4_Å_of_that_centre": "O 1.00 -2.54 -0.14; Si -0.77 2.44 1.47; O -0.07 1.46 2.58; O -1.56 1.76 -1.82; O -2.11 -1.25 -1.71; O 0.35 2.94 0.46; O -2.13 2.00 0.77; Si 2.45 -1.84 -0.24; O 1.97 1.80 -1.58; O 2.71 -0.68 -1.40; O -2.97 -0.91 1.16; O 2.98 -1.16 1.12; Si -2.73 1.93 -0.74; O -0.92 -1.77 2.97; Si -2.22 -2.09 1.97; O 0.00 -1.29 -3.41; O -1.77 -3.12 0.79; Si -1.33 -2.04 -2.85; Zr 3.69 1.02 -0.54; Si 1.35 2.17 -3.03; Zr -0.34 -3.95 -0.32"}}, "cell 2": {"energy_above_the_free_gas_eV": {"r²SCAN+rVV10": -0.12, "rev-vdW-DF2": -0.01, "PBE0-D3(BJ)": -0.07, "r²SCAN": 0.14}, "r²SCAN+rVV10": {"zero-point_energy_above_the_free_gas's_eV": 0.02, "gas's_wavenumbers_per_cm": [50, 90, 140], "nearest_contacts_Å": "Ar···O 2.91, Ar···O 2.93, Ar···O 3.11, Ar···O 3.11, Ar···Si 3.16, Ar···O 3.22", "gas's_Bader_charge": -0.01, "from_its_centre_to_the_untouched_film's_nearest_atom_Å": 2.8, "film's_largest_move_Å": "O 0.12", "film's_strain_energy_eV": 0.04, "film's_bonds_changed": "none", "film's_atoms_within_4_Å_of_that_centre": "O -1.40 1.00 -2.35; O 2.05 -2.05 0.39; O -0.53 2.85 1.11; O -2.54 0.70 1.65; Si 1.31 -2.23 1.82; O -0.16 -2.80 1.58; O 1.10 2.07 -2.28; O 1.34 -0.97 2.85; O 2.32 2.50 0.58; O -0.24 1.39 3.31; Si -0.29 1.95 -3.03; O 3.50 -0.45 -1.35; Si -3.05 -0.71 2.22; O -1.83 -1.34 3.20; Zr 0.93 3.02 2.37; Zr -2.08 2.53 2.29"}}, "cell 3": {"energy_above_the_free_gas_eV": {"r²SCAN+rVV10": 0.46, "rev-vdW-DF2": 0.62, "PBE0-D3(BJ)": 0.47, "r²SCAN": 0.75}, "r²SCAN+rVV10": {"zero-point_energy_above_the_free_gas's_eV": 0.03, "gas's_wavenumbers_per_cm": [100, 150, 210], "nearest_contacts_Å": "Ar···O 2.65, Ar···O 2.75, Ar···O 2.84, Ar···O 2.91, Ar···O 2.97, Ar···O 2.98", "gas's_Bader_charge": -0.02, "from_its_centre_to_the_untouched_film's_nearest_atom_Å": 2.42, "film's_largest_move_Å": "O 0.23", "film's_strain_energy_eV": 0.17, "film's_bonds_changed": "none", "film's_atoms_within_4_Å_of_that_centre": "O 0.14 -0.53 -2.59; O 1.59 0.16 2.24; O 0.30 2.54 1.22; O -1.53 -2.17 -1.20; O -2.08 2.10 0.26; O -1.22 -1.85 2.00; Zr -0.63 -2.98 0.36; O -2.00 1.12 -2.25; O 1.17 -2.66 1.45; O 3.09 0.96 -0.57; Si -0.78 3.21 0.25; Zr 0.56 -1.38 3.02; Si -1.12 0.22 -3.26; Si -2.90 1.91 -1.18; O -0.38 3.44 -1.28; Zr -0.03 -2.47 -2.75; O 1.65 2.16 -2.62; Zr 3.52 0.37 1.49; Zr 1.10 2.17 3.02; Si 2.77 2.31 -1.45; O 0.58 -3.68 -1.18"}}, "cell 4": {"energy_above_the_free_gas_eV": {"r²SCAN+rVV10": -0.12, "rev-vdW-DF2": -0.04, "PBE0-D3(BJ)": -0.03, "r²SCAN": 0.16}, "r²SCAN+rVV10": {"zero-point_energy_above_the_free_gas's_eV": 0.02, "gas's_wavenumbers_per_cm": [70, 100, 130], "nearest_contacts_Å": "Ar···O 2.94, Ar···O 2.95, Ar···O 3.05, Ar···O 3.17, Ar···O 3.22, Ar···O 3.30", "gas's_Bader_charge": -0.01, "from_its_centre_to_the_untouched_film's_nearest_atom_Å": 2.78, "film's_largest_move_Å": "O 0.20", "film's_strain_energy_eV": 0.06, "film's_bonds_changed": "none", "film's_atoms_within_4_Å_of_that_centre": "O -1.11 1.28 2.41; O -1.07 -1.49 -2.30; O 3.02 0.05 0.45; O 1.42 -2.63 1.04; O 1.26 -0.43 -2.93; O 0.08 3.29 0.29; O -2.66 1.93 -0.57; O 0.00 2.34 -2.49; O -3.34 -0.45 0.65; Zr -2.82 1.37 1.51; O 2.53 1.89 -1.54; Si -0.20 -0.85 -3.49; O -1.02 -3.17 1.49; Si 3.48 1.36 -0.34; Zr -1.24 3.37 -1.16; Zr 3.21 -1.90 0.72; O 3.25 -1.72 -1.47"}}, "cell 5": {"energy_above_the_free_gas_eV": {"r²SCAN+rVV10": 0.33, "rev-vdW-DF2": 0.41, "PBE0-D3(BJ)": 0.39, "r²SCAN": 0.62}, "r²SCAN+rVV10": {"zero-point_energy_above_the_free_gas's_eV": 0.02, "gas's_wavenumbers_per_cm": [70, 100, 160], "nearest_contacts_Å": "Ar···O 2.77, Ar···O 2.87, Ar···O 2.99, Ar···O 3.12, Ar···O 3.15, Ar···O 3.20", "gas's_Bader_charge": -0.01, "from_its_centre_to_the_untouched_film's_nearest_atom_Å": 1.95, "film's_largest_move_Å": "O 1.65", "film's_strain_energy_eV": 0.34, "part_of_that_which_stays_once_the_film_is_relaxed_without_the_gas_eV": 0.24, "film's_bonds_changed": {"broken": {"Zr–O": 1}, "made": {"Si–O": 1, "Zr–O": 1}}, "film's_atoms_within_4_Å_of_that_centre": "O -1.23 -1.95 1.53; O 1.32 2.40 -0.87; O 0.49 -1.45 -2.58; O -0.55 2.67 1.52; O -2.30 1.69 -1.35; O 3.06 0.76 0.59; O 2.75 -1.67 -0.34; Si -2.36 -2.41 0.46; Zr -1.61 3.10 -0.09; Si 2.84 2.15 -0.23; O -1.71 -3.12 -0.83; O -3.46 -1.24 0.33; O -1.88 -0.35 -3.18; Si -2.05 1.27 -2.88; O -0.62 1.92 -3.25; Zr 2.15 -2.41 -2.09; Si 3.79 -0.66 0.31; Si -0.60 -1.17 -3.73; O 1.03 -3.81 -0.67"}}}, "run_times": ["r²SCAN+rVV10 relaxation and vibrations of the free gas, in VASP (1 atoms): 98 s on 16 vCPUs (Intel Xeon).", "single points in r²SCAN+rVV10, then rev-vdW-DF2, then r²SCAN, then PBE0-D3(BJ), in VASP, 16 runs (1 to 109 atoms): 177 to 3,586 s each on 16 vCPUs (AMD EPYC, Intel Xeon).", "r²SCAN+rVV10 relaxation of the film alone, in VASP, 11 runs (108 atoms): 250 to 1,412 s each on 16 vCPUs (AMD EPYC, Intel Xeon).", "the search for sites and paths with the learned potential PET-MAD-S 1.6, 5 runs (109 atoms): 1,048 to 3,851 s each on 16 vCPUs (AMD EPYC).", "r²SCAN+rVV10 relaxation of the gas at a site, in VASP, 12 runs (109 atoms): 173 to 445 s each on 16 vCPUs (AMD EPYC, Intel Xeon).", "r²SCAN+rVV10 search for the saddle at a top, in VASP, 21 runs (109 atoms): 472 to 1,073 s each on 16 vCPUs (AMD EPYC, Intel Xeon).", "r²SCAN+rVV10 relaxations from both sides of the highest top, in VASP, 5 runs (109 atoms): 1,216 to 2,927 s each on 16 vCPUs (AMD EPYC).", "single points in r²SCAN+rVV10, in VASP, 10 runs (108 atoms): 301 to 501 s each on 16 vCPUs (AMD EPYC, Intel Xeon).", "r²SCAN+rVV10 vibrations of the gas in the held film, in VASP, 10 runs (109 atoms): 454 to 830 s each on 16 vCPUs (AMD EPYC, Intel Xeon)."]}